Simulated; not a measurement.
{"formula": "Sr2ZnRhO6", "space_group": "R-3", "property": "orbital make-up of the electronic states", "method": {"name": "r²SCAN, with Löwdin's projections of the states", "program": "our DFT code", "known_error": "In our tests on 61 crystals, our DFT code and VASP agreed within 0.05 eV on a centre and 1 point on a share nine times in ten, but another choice of orbitals often changes a share by 10 to 60% of itself, and typically moves a centre by 0.1 eV, or by 0.3 for an early metal's d and 0.7 for a metal's p."}, "notes": ["Our DFT code projects the states on free atoms' orbitals, made orthogonal by Löwdin's method, and our own script averages over energy, so counts and shares are approximate.", "A shell's centre is the mean energy of the middle 80% of its filled states, over all its element's atoms, and its marks are the means around their 10% and 90% points. Its count includes its share of the bonds, so a formally empty shell has one too.", "What a shell has below the lowest energy that is counted, as in the 2s bands of N, O and F, is left out, so its count can be short.", "In our tests against measurement (in arXiv:1505.05245 and arXiv:2007.11150), r²SCAN put the d states of Zn and Cd 1.6 to 3.2 eV too high.", "Energies are from the valence-band top, and states are counted down to −12 eV, or −17 for Zn 3d. A shell may have gaps between its marks, so its centre is a mean and needn't be a level. Weight in a distant band can pull a mark far out, and the centre too.", "The shares of the highest filled and the lowest empty state are means over any states that are degenerate with them. Those within 0.3 eV can differ, since a flatter band nearby can outweigh that state.", "The rest of the states lies in shells that aren't named, such as most elements' outer s, or in no orbital, as between the atoms. Most metals' empty p shells aren't projected on, so their neighbours' counts and shares take in part of that weight.", "The empty d shell of Sr is projected on for the shares, and not for the counts.", "The d shell of Sr is wide enough to take in part of the neighbours' states, so its weight in the filled states can be too high.", "The remaining notes are on the crystal's structure and ground state.", "r²SCAN can choose the wrong magnetic order, or give one to a crystal that really has none."], "caution": "The crystal's structure or ground state is in some doubt; see the notes after the results.", "structure": {"cell": {"a": 5.607, "c": 13.483}, "sites": [["Sr", "6c", 0, 0, 0.2499], ["Zn", "3a", 0, 0, 0], ["Rh", "3b", 0, 0, 0.5], ["O", "18f", 0.0125, 0.4579, 0.2482]], "relaxed_in": "r²SCAN", "starting_structure": "a calculated one from the Alexandria database"}, "values": {"filled_shells": {"Zn 3d": {"electrons_per_atom": 9.9, "centre_eV": -4.59, "lower_mark_eV": -5.7, "upper_mark_eV": -2.1}, "Rh 4d": {"electrons_per_atom": 6.5, "centre_eV": -4.77, "lower_mark_eV": -6.4, "upper_mark_eV": -0.8}, "O 2p": {"electrons_per_atom": 5.1, "centre_eV": -2.19, "lower_mark_eV": -5.6, "upper_mark_eV": -0.4}}, "shares_within_0.3_eV_of_the_valence_band_top_percent": {"O 2p": 83, "Rh 4d": 10, "Zn 3d": 4, "Sr 4d": 2, "the rest": 2}, "shares_within_0.3_eV_of_the_conduction_band_bottom_percent": {"O 2p": 47, "Rh 4d": 45, "Sr 4d": 4, "Zn 3d": 1, "the rest": 4}, "shares_of_the_highest_filled_state_percent": {"O 2p": 94, "Zn 3d": 2, "Sr 4d": 2, "the rest": 1}, "shares_of_the_lowest_empty_state_percent": {"Rh 4d": 49, "O 2p": 40, "Sr 4d": 5, "Zn 3d": 2, "the rest": 4}}, "ground_state": {"method": "r²SCAN", "program": "our DFT code", "energy_above_hull_meV_per_atom": 0, "magnetic_order": "antiferromagnetic"}, "notes_on_the_results": {"notes": ["The remaining notes are on the crystal's structure and ground state.", "Without a U, the gap in r²SCAN of a compound with moments on an open d shell can be several times too narrow.", "The ground state leaves out spin–orbit coupling, which is strong on Rh, and can change or remove the moments, and with them the order and any gap."]}, "run_times": {"this_property": ["Our DFT code, r²SCAN single point with density of states, 2 runs (20 atoms, 120 k-points, 700-point k-mesh for the density of states, spin-polarised): 2.2 to 2.4 min each on 16 vCPUs (AMD EPYC).", "Of these, the runs added for the analysis of the shells (methods run: r²SCAN) used 36 vCPU-minutes.", "Of these, the runs added for the analysis of the band edges (methods run: r²SCAN) used 38 vCPU-minutes.", "A calculation may also rest on runs that weren't added for it."]}}